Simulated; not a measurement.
{"formula": "Nb12VAl3", "space_group": "Pmmm", "property": "magnetocrystalline anisotropy and orbital moments", "method": {"name": "r²SCAN with spin–orbit coupling, in the projected form, by second variation, summed by tetrahedra", "program": "dft", "known_error": "On 20 ferromagnetic metals in our tests, given their measured structures and orders, it had the measured easy direction for 16 and the anisotropy constant within a factor of two for 10, but another order can reverse its sign. r²SCAN has no unique form for spins that can tilt. On 60 random magnets with small cells, in the DFT code but with smearing, older PAW data and coarser k-meshes, the spin–orbit part in its multicollinear form, which we trust less, differed from the projected form's by a median of 21%, and had the other sign for 6. In the projected form, second variation came within 10% of self-consistent runs for 56 of the 58 of those that had both."}, "notes": ["The anisotropy is for 0 K, and includes the dipolar energy. We haven't tested the orbital moments against measurements.", "The remaining notes are on the crystal's structure and ground state.", "r²SCAN can give a metal moments that are too large, or that the real one lacks, and can choose the wrong order."], "caution": "The crystal's structure or ground state is in some doubt; see the notes after the results.", "structure": {"cell": {"a": 5.168, "b": 5.206, "c": 10.323}, "sites": [["Nb", "2i", 0.2546, 0, 0], ["Nb", "2j", 0.2557, 0, 0.5], ["Nb", "2r", 0, 0.5, 0.123], ["Nb", "2r", 0, 0.5, 0.3749], ["Nb", "4v", 0.5, 0.2549, 0.2481], ["V", "1f", 0.5, 0.5, 0], ["Al", "1h", 0.5, 0.5, 0.5], ["Al", "2q", 0, 0, 0.2507]], "relaxed_in": "r²SCAN", "starting_structure": "a calculated one from the Alexandria database"}, "values": {"anisotropy_constant_MJ_per_m3": 0.0036, "anisotropy_energy_meV_per_magnetic_atom": 0.0062, "easy_axis": "a", "hard_axis": "b", "direction_is_clear_of_the_k_point_error": false, "orbital_moments_μB": {"spins along a": {"V": -0.033}, "spins along c": {"V": -0.035}}}, "ground_state": {"method": "r²SCAN", "program": "dft", "energy_above_hull_meV_per_atom": 22, "magnetic_order": "ferromagnetic", "kind_of_order_is_decided_in_this_method": false}, "notes_on_the_results": {"notes": ["Spin–orbit coupling is added to the collinear state by second variation. In r²SCAN the spin moments within atomic spheres are V 0.98 μB.", "The easiest direction comes out as a. Spins along c cost 0.0062 meV per magnetic atom more, and along b, the hardest, 0.0309. The barrier between the first two is K = 0.0036 MJ/m³, to within about 0.0136 from the k-points and how they are summed. K is too near its error, so which direction is easier isn't settled.", "In meV per magnetic atom, the energy along c less that along a is made of +0.0255 from spin–orbit coupling in second variation with smearing, −0.0211 from removing the smearing and +0.0018 from the dipolar fields between the atoms (without a sample's shape). Half the change in each element's spin–orbit energy is Nb +0.0308, V −0.0049, Al −0.0002. That splits what two elements cause together equally between them, and would add up to the first part if second order were exact. The shares leave out what removing the smearing adds, so they are at best a rough guide to which element causes the anisotropy.", "Orbital moments are means over a site's atoms, projected on orthogonalised (Löwdin) atomic orbitals, in second variation, and positive where parallel to the atom's spin.", "The dipolar part is summed over the spin density of the run without spin–orbit coupling. It leaves out each atom's field on itself, taking an atom to be all the points that lie nearest to it.", "In its projected form, r²SCAN sees the spin density only along the direction that is being tested, so a tilt of the spins away from that direction has no exchange field.", "The finest k-mesh has 1,152 points. The directions' energies are summed on it by tetrahedra, which have no smearing but converge more slowly with the k-mesh. The density, the spin and orbital moments and the elements' shares have a Gaussian smearing of 0.1 eV. The PAW data and the cutoff, of 429 eV, are the defaults of the DFT code.", "The remaining notes are on the crystal's structure and ground state.", "The magnetic order is undecided, since the lowest states are too close to rank with confidence."]}, "run_times": {"this_property": ["r²SCAN single point (16 atoms, 144 k-points, spin-polarised): 59 s on 8 vCPUs (Intel Xeon).", "NumPy and SciPy, dipolar sum over the spin density: 10 s on 8 vCPUs (Intel Xeon).", "r²SCAN single point with force-theorem magnetic anisotropy, continued from the converged state (16 atoms, 144 k-points, 1,152-point k-mesh for the non-self-consistent bands, spin-polarised): 4.6 min on 8 vCPUs (Intel Xeon).", "Together these used 46 vCPU-minutes."]}}